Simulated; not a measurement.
{"formula": "MnP3O9", "space_group": "Cc", "property": "band gap and magnetic moments under pressure", "method": {"name": "r²SCAN+U (U = 1.7 eV on Mn), from cells of slightly less and more volume with the shape and atoms relaxed, at 0 K", "program": "dft", "known_error": "In our tests of r²SCAN on nine mostly stiff crystals without moments, the gap's dE/d ln V was on average 1.0 eV from the measured one and its dE/dP 7 meV per GPa, though a soft crystal's error per GPa can be many times that, and those tests say nothing of a magnet's slopes."}, "notes": ["The remaining notes are on the crystal's structure and ground state.", "In our tests on oxides, the gap in r²SCAN with a U missed measured ones by 0.5 eV on average, and was about as often too wide as too narrow.", "r²SCAN+U can choose the wrong magnetic order, or give one to a crystal that really has none."], "caution": "Some of these results are doubtful; see the notes after them.", "values": {"gap_slope_with_pressure_meV_per_GPa": -19.0, "gap_slope_with_log_volume_eV": 0.96, "least_direct_gap_slope_with_log_volume_eV": 1.69, "log_moment_slope_with_log_volume": 0.06, "hydrostatic_bulk_modulus_GPa": 50.8}, "structure": {"cell": {"a": 13.021, "b": 6.525, "c": 9.362, "beta": 125.07}, "sites": [["Mn", "4a", 0, 0.2377, 0], ["P", "4a", 0.1402, 0.4028, 0.8252], ["P", "4a", 0.2551, 0.0463, 0.7606], ["P", "4a", 0.3551, 0.3926, 0.6656], ["O", "4a", 0.0373, 0.3386, 0.8432], ["O", "4a", 0.099, 0.498, 0.1584], ["O", "4a", 0.139, 0.0408, 0.1029], ["O", "4a", 0.2259, 0.2084, 0.8601], ["O", "4a", 0.2331, 0.4493, 0.481], ["O", "4a", 0.3221, 0.1676, 0.6895], ["O", "4a", 0.347, 0.096, 0.3997], ["O", "4a", 0.3733, 0.4734, 0.3051], ["O", "4a", 0.4662, 0.3747, 0.6558]], "relaxed_in": "r²SCAN+U (U = 1.7 eV on Mn)", "starting_structure": "a calculated one from the Alexandria database"}, "ground_state": {"method": "r²SCAN+U", "program": "dft", "energy_above_hull_meV_per_atom": 14, "band_gap_eV": 1.59, "magnetic_order": "ferromagnetic", "kind_of_order_is_decided_in_this_method": false}, "notes_on_the_results": {"notes": ["With 2% less and more volume (steps of 0.02 in ln V), and the shape and atoms relaxed, in the same magnetic order, the pressure changes by +1.03 and −1.00 GPa, which is a bulk modulus of 50.8 GPa. Each 1% of volume changes a by 0.31%, b by 0.21% and c by 0.34%, and the angles too.", "The r²SCAN+U gap changes by −18 meV when squeezed and by +20 meV when stretched, so dE/d ln V is 0.96 eV and dE/dP is −19.0 meV per GPa.", "The least direct gap changes by −33 meV when squeezed and by +34 meV when stretched, so its dE/d ln V is 1.69 eV and its dE/dP is −33.3 meV per GPa.", "The integral of the spin density's size, which is 0.32 μB per atom, changes by −0.13% when squeezed and by +0.11% when stretched, so d ln m/d ln V is 0.06. The net moment doesn't change.", "A slope of under 1 eV in the volume is within the method's error, so even its sign is unsure.", "The remaining notes are on the crystal's structure and ground state.", "The crystal lies 14 meV per atom above another structure of this formula, one from the Materials Project in space group Pccn.", "The magnetic order is undecided, since the lowest states are too close to rank with confidence.", "The gap depends on the order: in r²SCAN+U and on the same k-points, another state, with opposed spins and no net moment, has a gap that is 0.11 eV wider."]}, "run_times": {"this_property": ["r²SCAN+U relaxation in a fixed cell, 7 runs (26 atoms, 120 k-points, spin-polarised): from 1.8 min (4 steps) to 3.3 min (8 steps) on 16 vCPUs (Intel Xeon), summing to 19 min.", "r²SCAN+U single point with band energies, 3 runs (26 atoms, 120 k-points, spin-polarised): from 54 s to 91 s (both of those: bands at 51 k-points) on 16 vCPUs (Intel Xeon), summing to 3.5 min.", "Together these used 5.9 vCPU-hours."]}}